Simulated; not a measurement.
{"formula": "CoRh2Ga8", "space_group": "C2/m", "property": "plasma frequency and Fermi velocity", "method": {"name": "r²SCAN", "program": "The DFT code and BoltzTraP2 26.3.1", "known_error": "In our tests on 28 metals, its plasma frequencies missed the measured ones by 13% in the median and were mostly too high, most of all in the magnets Fe and FeSn, at 1.7 and 2.6 times the measured."}, "notes": ["BoltzTraP2 interpolated the bands from 913 irreducible k-points. The sums over the Fermi surface are at 300 K, without spin–orbit coupling. The plasma frequency is Drude's, unscreened. All electrons are taken to have one mean free path λ, which isn't calculated. Correlations that make electrons heavier are left out.", "The remaining notes are on the crystal's structure and ground state.", "r²SCAN puts the magnetic metals Cr, Fe and Co too low in energy beside many of their compounds, so one that has been made can seem unstable, most of all where that element is among its competing phases."], "values": {"plasma_frequency_eV": 4.42, "rms_fermi_velocity_1e5_m_per_s": 5.68, "resistivity_times_mean_free_path_1e-16_ohm_m2": 15.1, "lowest_plasma_frequency_eV": 3.46, "highest_plasma_frequency_eV": 5.47, "resistivity_times_mean_free_path_along_best_axis_1e-16_ohm_m2": 10.2, "resistivity_times_mean_free_path_along_worst_axis_1e-16_ohm_m2": 22.2}, "structure": {"cell": {"a": 16.568, "b": 3.964, "c": 5.211, "beta": 104.59}, "sites": [["Co", "2a", 0, 0, 0], ["Rh", "4i", 0.308, 0, 0.3814], ["Ga", "4i", 0.1022, 0, 0.7591], ["Ga", "4i", 0.139, 0, 0.2946], ["Ga", "4i", 0.2777, 0, 0.8679], ["Ga", "4i", 0.4737, 0, 0.7197]], "relaxed_in": "r²SCAN", "starting_structure": "a calculated one from the Alexandria database"}, "ground_state": {"method": "r²SCAN", "program": "dft", "energy_above_hull_meV_per_atom": 75, "magnetic_order": "none"}, "notes_on_the_results": {"notes": ["The plasma frequency is 5.47 eV along b, 4.11 at 6° from c and 3.46 at 6° from the normal to the bc plane, with a root mean square of 4.42. On their own k-mesh, these sums have 0.35 states per eV and atom at the Fermi level.", "The resistivity times λ is 10.2 × 10⁻¹⁶ Ω m² along b, 18.2 at 9° from c and 22.2 at 9° from the normal to the bc plane, with a harmonic mean of 15.1."]}, "run_times": {"this_property": ["r²SCAN single point with band energies, 5 runs (11 atoms, 280 k-points): from 8 s (bands at 137 k-points) to 14 s (bands at 320 k-points) on 16 vCPUs (AMD EPYC), summing to 57 s.", "BoltzTraP2, band interpolation and Boltzmann transport, 3 runs (11 atoms, 6 bands): from 6 s (348 irreducible k-points) to 8 s (913 irreducible k-points) on 4 vCPUs (AMD EPYC), summing to 21 s.", "Together these used 17 vCPU-minutes."]}}